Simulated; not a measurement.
{"material": "RuAl(110) on MgF₂(100) (rutile structure)", "family": "metal films on oxides and halides", "design": {"metal": "RuAl(110)", "substrate": "MgF2(100)"}, "interface": "RuAl(110) on MgF₂(100) (rutile structure)", "metal_structure": "caesium chloride", "model": "A clean film on a clean face, at 0 K. It is strained to a common cell with at least six of its atoms to a layer, and never to a smaller one or a multiple of that, even where the two lattices match, so it usually meets the face at many different sites. The work of adhesion is the work to part them, or twice the metal's surface energy if that is less. The contact angle follows from it by the Young–Dupré equation.", "method": "r²SCAN+rVV10 with PAW at 450 eV, in the DFT code. The learned potential PET-MAD searched for the face's reconstruction and the film's placing, and DFT relaxed the lowest that it found, with the ceramic's lower half held and the film's outer layers rigid. There is no dipole correction. Each material's crystal and surface energy, and an insulator's band edges, were calculated once beforehand, and aren't among this design's timed runs.", "check_against_measurements": {"summary": "The work of adhesion was compared with published wetting, mostly read at second hand (Harding 1970, Ogino 1973, Li 1992, Gladkikh 2015, and others). Nearly all is of liquid drops, whose works were divided by 0.78, the median ratio of the liquids' measured tensions to the calculated surface energies. On 46 pairs, changes were 0.73 J/m² off, against 0.84 for predicting none, but changes of substrate alone were no better than predicting none, and Fe, Co and Ni on silica came out about 1 J/m² too low. So the least change is supported only for a change of metal. A single contact angle, fitted to all pairs, does better, at 0.60. Pairs that reacted in the laboratory were left out, though some are allowed here, such as Ti on MgO. The angle was not scored, and the height and the barrier are unchecked. Three pairs that were found later, on Y₂O₃ and BaTiO₃, were missed by 0.4 to 0.6 J/m², and leave those figures nearly as they are. Only 16 of the listed crystals were compared, so the rest are unchecked, as are films of Sb, Bi and compounds.", "properties": {"work of adhesion": {"bar": "missed, with an error in a change of 0.73 J/m² where at most 0.45 was allowed, and 73% of signs right where 80% were needed", "least_change_taken_as_resolved": "0.8 J/m²"}}, "failed": {"a work of adhesion's change between two substrates": "an error in a change of 0.68 J/m², against a bar of 0.45 and 0.60 for predicting no change"}}, "warnings": ["The film is perfectly ordered, and none of its elements is let gather at a face. Its contact angle is only formal."], "work_of_adhesion_J_per_m2": 0.35, "work_to_part_J_per_m2": 0.35, "work_to_part_before_sides_relax_J_per_m2": 0.52, "work_to_part_by_PET_MAD_J_per_m2": 0.21, "given_back_as_sides_relax_J_per_m2": {"film": 0.04, "ceramic": 0.13}, "contact_angle_degrees": 151, "metal_surface_energy_J_per_m2": 2.7, "ceramic_surface_energy_mean_of_both_faces_J_per_m2": 1.01, "first_layer_above_highest_ceramic_atom_angstrom": 2.26, "first_layer_to_nearest_ceramic_atom": {"Al–F": {"least_angstrom": 2.13, "mean_angstrom": 2.85, "film_atoms": 8, "film_atoms_near_the_least": 2, "near_means_within_angstrom": 0.35}, "Al–Mg": {"least_angstrom": 3.28, "mean_angstrom": 3.58, "film_atoms": 8, "film_atoms_near_the_least": 5, "near_means_within_angstrom": 0.35}, "Ru–F": {"least_angstrom": 2.38, "mean_angstrom": 2.84, "film_atoms": 8, "film_atoms_near_the_least": 4, "near_means_within_angstrom": 0.35}, "Ru–Mg": {"least_angstrom": 3.22, "mean_angstrom": 3.5, "film_atoms": 8, "film_atoms_near_the_least": 4, "near_means_within_angstrom": 0.35}}, "in_the_top_angstrom_of_a_cell_of_the_bare_face": "1 F and 1 Mg", "area_angstrom2": 97.9, "film_principal_strains": [0.0019, -0.0253], "angle_as_laid_between_film_shortest_in_plane_bond_and_face_shortest_repeat_degrees": 26.8, "k_mesh": [3, 3, 1], "electron_barrier_with_HSE06_edges_eV": 2.85, "ceramic_HSE06_gap_on_its_mesh_eV": 9.54, "barrier_range_over_the_middle_atoms_eV": 0.17, "barrier_definition": "The bulk's HSE06 conduction edge, lined up on the electrostatic potential at the slab's middle atoms, less the slab's r²SCAN+rVV10 Fermi level. The range is the span of those atoms' line-ups. That span is between single sites of a thin, relaxed slab, and isn't the mean's error. In 173 test designs the innermost atoms alone moved the mean by at most about 0.25 eV.", "bulk_HSE06_and_r2SCAN_edges_seconds_on_16_CPUs": 7, "crystals": ["RuAl is indexed in Pm-3m, with a = 2.977 Å, as DFT relaxed it. It started from the Crystallography Open Database's entry 1527371, which PET-MAD relaxed first."], "structure_relaxed_by_PET_MAD": {"cell_angstrom": [[-9.209, 3.038, 0.0], [-4.604, -9.115, 0.0], [0.0, 0.0, 28.335]], "elements": ["F", "F", "F", "F", "F", "F", "F", "Mg", "Mg", "Mg", "Mg", "Mg", "Mg", "Mg", "F", "F", "F", "F", "F", "F", "F", "F", "F", "F", "F", "F", "F", "F", "Mg", "Mg", "Mg", "Mg", "Mg", "Mg", "Mg", "F", "F", "F", "F", "F", "F", "F", "F", "F", "F", "F", "F", "F", "F", "Mg", "Mg", "Mg", "Mg", "Mg", "Mg", "Mg", "F", "F", "F", "F", "F", "F", "F", "F", "F", "F", "F", "F", "F", "F", "Mg", "Mg", "Mg", "Mg", "Mg", "Mg", "Mg", "F", "F", "F", "F", "F", "F", "F", "Al", "Al", "Al", "Al", "Al", "Al", "Al", "Al", "Ru", "Ru", "Ru", "Ru", "Ru", "Ru", "Ru", "Ru", "Al", "Al", "Al", "Al", "Al", "Al", "Al", "Al", "Ru", "Ru", "Ru", "Ru", "Ru", "Ru", "Ru", "Ru", "Al", "Al", "Al", "Al", "Al", "Al", "Al", "Al", "Ru", "Ru", "Ru", "Ru", "Ru", "Ru", "Ru", "Ru", "Al", "Al", "Al", "Al", "Al", "Al", "Al", "Al", "Ru", "Ru", "Ru", "Ru", "Ru", "Ru", "Ru", "Ru"], "positions_angstrom": [[-7.582, -6.079, 5.5], [-12.186, -6.079, 5.5], [-7.582, -3.041, 5.5], [-12.186, -3.041, 5.5], [-2.977, -0.003, 5.5], [-7.582, -0.003, 5.5], [-2.977, -3.041, 5.5], [-6.971, -4.56, 6.459], [-11.575, -4.56, 6.459], [-6.971, -1.522, 6.459], [-2.367, -4.56, 6.459], [-6.971, -7.598, 6.459], [-6.971, 1.516, 6.459], [-2.367, -1.522, 6.459], [-5.902, -6.078, 7.314], [-10.506, -6.078, 7.314], [-5.902, -3.04, 7.314], [-10.506, -3.04, 7.314], [-1.298, -0.002, 7.314], [-5.902, -0.002, 7.314], [-10.506, -0.002, 7.314], [-8.266, -4.559, 7.907], [-12.87, -4.559, 7.907], [-8.266, -1.52, 7.907], [-3.661, -4.559, 7.907], [-8.266, -7.597, 7.907], [-8.266, 1.518, 7.907], [-3.661, -1.52, 7.907], [-4.603, -6.077, 8.783], [-9.207, -6.077, 8.783], [-4.603, -3.039, 8.783], [-9.207, -3.039, 8.783], [-9.207, 3.037, 8.783], [-4.603, -0.001, 8.783], [-9.207, -0.001, 8.783], [-5.513, -4.557, 9.692], [-10.117, -4.557, 9.692], [-5.513, -1.519, 9.692], [-10.117, -1.519, 9.692], [-5.513, -7.596, 9.692], [-5.513, 1.519, 9.692], [-0.908, -1.519, 9.692], [-7.857, -6.086, 10.247], [-12.448, -6.082, 10.263], [-7.843, -3.02, 10.246], [-3.251, -6.078, 10.256], [-3.254, -0.015, 10.26], [-7.829, 0.012, 10.262], [-3.252, -3.04, 10.268], [-6.881, -4.553, 11.062], [-11.507, -4.56, 11.103], [-6.86, -1.501, 11.098], [-11.504, -1.522, 11.097], [-6.907, -7.612, 11.094], [-6.871, 1.523, 11.123], [-2.287, -1.524, 11.127], [-5.932, -6.091, 11.906], [-10.515, -6.058, 11.972], [-5.905, -3.034, 11.929], [-10.531, -3.037, 11.944], [-1.308, 0.004, 11.934], [-5.907, 0.01, 12.027], [-10.522, -0.024, 11.955], [-8.14, -4.544, 12.569], [-12.769, -4.55, 12.684], [-8.119, -1.481, 12.631], [-3.578, -4.599, 12.672], [-8.18, -7.62, 12.68], [-8.142, 1.542, 12.68], [-3.583, -1.533, 12.682], [-4.706, -6.092, 13.396], [-9.17, -6.05, 13.383], [-4.636, -3.098, 13.411], [-9.176, -3.005, 13.311], [-0.047, 0.012, 13.432], [-4.628, -0.019, 13.537], [-9.218, 0.029, 13.414], [-5.69, -4.583, 14.149], [-9.913, -4.505, 14.265], [-5.506, -1.621, 14.324], [-9.993, -1.523, 14.255], [-5.601, -7.606, 14.205], [-5.531, 1.619, 14.312], [-10.196, 1.525, 14.156], [-10.267, -7.161, 16.377], [-13.162, -7.516, 16.543], [-12.572, -11.715, 16.576], [-16.018, -7.881, 16.47], [-15.508, -12.064, 16.608], [-18.89, -8.208, 16.453], [-13.691, -3.307, 16.616], [-16.623, -3.641, 16.527], [-9.195, -4.847, 16.435], [-12.03, -5.237, 16.511], [-11.445, -9.396, 16.52], [-14.884, -5.576, 16.487], [-14.323, -9.816, 16.477], [-17.694, -5.968, 16.554], [-17.172, -10.126, 16.508], [-20.007, -10.524, 16.416], [-10.557, -5.039, 18.59], [-13.448, -5.42, 18.601], [-12.872, -9.59, 18.596], [-16.299, -5.782, 18.622], [-15.737, -9.961, 18.601], [-19.198, -6.167, 18.605], [-18.629, -10.338, 18.581], [-21.498, -10.724, 18.553], [-18.055, -3.877, 18.605], [-11.702, -7.313, 18.602], [-20.335, -8.456, 18.614], [-14.596, -7.693, 18.606], [-14.015, -11.876, 18.648], [-17.47, -8.065, 18.611], [-16.895, -12.248, 18.672], [-15.176, -3.494, 18.633], [-10.275, -7.12, 20.73], [-13.153, -7.5, 20.73], [-12.577, -11.677, 20.73], [-16.03, -7.88, 20.73], [-15.455, -12.057, 20.73], [-18.908, -8.259, 20.73], [-13.728, -3.322, 20.73], [-16.606, -3.702, 20.73], [-9.124, -4.842, 20.73], [-12.002, -5.221, 20.73], [-11.426, -9.399, 20.73], [-14.879, -5.601, 20.73], [-14.304, -9.778, 20.73], [-17.757, -5.981, 20.73], [-17.181, -10.158, 20.73], [-20.059, -10.538, 20.73], [-10.563, -5.031, 22.835], [-13.44, -5.411, 22.835], [-12.865, -9.589, 22.835], [-16.318, -5.791, 22.835], [-15.742, -9.968, 22.835], [-19.196, -6.171, 22.835], [-18.62, -10.348, 22.835], [-21.498, -10.728, 22.835], [-18.045, -3.892, 22.835], [-11.714, -7.31, 22.835], [-20.347, -8.449, 22.835], [-14.591, -7.69, 22.835], [-14.016, -11.867, 22.835], [-17.469, -8.07, 22.835], [-16.894, -12.247, 22.835], [-15.167, -3.512, 22.835]]}, "structure_relaxed_by_DFT": {"cell_angstrom": [[-9.209, 3.038, 0.0], [-4.604, -9.115, 0.0], [0.0, 0.0, 28.335]], "elements": ["F", "F", "F", "F", "F", "F", "F", "Mg", "Mg", "Mg", "Mg", "Mg", "Mg", "Mg", "F", "F", "F", "F", "F", "F", "F", "F", "F", "F", "F", "F", "F", "F", "Mg", "Mg", "Mg", "Mg", "Mg", "Mg", "Mg", "F", "F", "F", "F", "F", "F", "F", "F", "F", "F", "F", "F", "F", "F", "Mg", "Mg", "Mg", "Mg", "Mg", "Mg", "Mg", "F", "F", "F", "F", "F", "F", "F", "F", "F", "F", "F", "F", "F", "F", "Mg", "Mg", "Mg", "Mg", "Mg", "Mg", "Mg", "F", "F", "F", "F", "F", "F", "F", "Al", "Al", "Al", "Al", "Al", "Al", "Al", "Al", "Ru", "Ru", "Ru", "Ru", "Ru", "Ru", "Ru", "Ru", "Al", "Al", "Al", "Al", "Al", "Al", "Al", "Al", "Ru", "Ru", "Ru", "Ru", "Ru", "Ru", "Ru", "Ru", "Al", "Al", "Al", "Al", "Al", "Al", "Al", "Al", "Ru", "Ru", "Ru", "Ru", "Ru", "Ru", "Ru", "Ru", "Al", "Al", "Al", "Al", "Al", "Al", "Al", "Al", "Ru", "Ru", "Ru", "Ru", "Ru", "Ru", "Ru", "Ru"], "positions_angstrom": [[-7.582, -6.079, 5.5], [-12.186, -6.079, 5.5], [-7.582, -3.041, 5.5], [-12.186, -3.041, 5.5], [-2.977, -0.003, 5.5], [-7.582, -0.003, 5.5], [-2.977, -3.041, 5.5], [-6.971, -4.56, 6.459], [-11.575, -4.56, 6.459], [-6.971, -1.522, 6.459], [-2.367, -4.56, 6.459], [-6.971, -7.598, 6.459], [-6.971, 1.516, 6.459], [-2.367, -1.522, 6.459], [-5.902, -6.078, 7.314], [-10.506, -6.078, 7.314], [-5.902, -3.04, 7.314], [-10.506, -3.04, 7.314], [-1.298, -0.002, 7.314], [-5.902, -0.002, 7.314], [-10.506, -0.002, 7.314], [-8.266, -4.559, 7.907], [-12.87, -4.559, 7.907], [-8.266, -1.52, 7.907], [-3.661, -4.559, 7.907], [-8.266, -7.597, 7.907], [-8.266, 1.518, 7.907], [-3.661, -1.52, 7.907], [-4.603, -6.077, 8.783], [-9.207, -6.077, 8.783], [-4.603, -3.039, 8.783], [-9.207, -3.039, 8.783], [-9.207, 3.037, 8.783], [-4.603, -0.001, 8.783], [-9.207, -0.001, 8.783], [-5.513, -4.557, 9.692], [-10.117, -4.557, 9.692], [-5.513, -1.519, 9.692], [-10.117, -1.519, 9.692], [-5.513, -7.596, 9.692], [-5.513, 1.519, 9.692], [-0.908, -1.519, 9.692], [-7.846, -6.086, 10.218], [-12.435, -6.074, 10.227], [-7.829, -3.022, 10.207], [-3.237, -6.076, 10.228], [-3.243, -0.012, 10.222], [-7.82, 0.013, 10.224], [-3.245, -3.043, 10.235], [-6.881, -4.553, 11.066], [-11.507, -4.554, 11.111], [-6.865, -1.502, 11.098], [-11.51, -1.524, 11.111], [-6.905, -7.612, 11.098], [-6.878, 1.528, 11.112], [-2.298, -1.525, 11.126], [-5.932, -6.089, 11.886], [-10.516, -6.058, 11.939], [-5.906, -3.034, 11.884], [-10.533, -3.038, 11.943], [-1.305, -0.001, 11.888], [-5.918, 0.025, 11.986], [-10.522, -0.022, 11.908], [-8.168, -4.535, 12.527], [-12.792, -4.549, 12.632], [-8.155, -1.496, 12.574], [-3.598, -4.581, 12.641], [-8.204, -7.622, 12.621], [-8.155, 1.543, 12.62], [-3.606, -1.525, 12.631], [-4.71, -6.09, 13.396], [-9.168, -6.053, 13.338], [-4.676, -3.072, 13.389], [-9.184, -3.009, 13.34], [-0.06, 0.005, 13.396], [-4.661, -0.013, 13.514], [-9.223, 0.026, 13.364], [-5.701, -4.573, 14.098], [-9.917, -4.535, 14.244], [-5.578, -1.583, 14.211], [-10.009, -1.501, 14.221], [-5.62, -7.622, 14.146], [-5.502, 1.647, 14.301], [-10.188, 1.512, 14.099], [-10.291, -7.177, 16.402], [-13.167, -7.517, 16.568], [-12.569, -11.735, 16.617], [-16.026, -7.884, 16.535], [-15.52, -12.061, 16.667], [-18.887, -8.212, 16.548], [-13.698, -3.309, 16.66], [-16.643, -3.613, 16.573], [-9.233, -4.845, 16.506], [-12.043, -5.237, 16.57], [-11.443, -9.414, 16.574], [-14.923, -5.572, 16.53], [-14.318, -9.818, 16.526], [-17.71, -5.966, 16.634], [-17.173, -10.134, 16.59], [-19.996, -10.518, 16.456], [-10.575, -5.033, 18.679], [-13.457, -5.421, 18.67], [-12.874, -9.59, 18.67], [-16.309, -5.781, 18.709], [-15.737, -9.962, 18.684], [-19.211, -6.175, 18.696], [-18.638, -10.346, 18.663], [-21.504, -10.727, 18.615], [-18.078, -3.882, 18.649], [-11.708, -7.312, 18.65], [-20.338, -8.459, 18.676], [-14.6, -7.691, 18.656], [-14.021, -11.872, 18.696], [-17.466, -8.07, 18.675], [-16.906, -12.246, 18.729], [-15.186, -3.503, 18.678], [-10.282, -7.119, 20.781], [-13.16, -7.499, 20.781], [-12.585, -11.676, 20.781], [-16.038, -7.878, 20.781], [-15.462, -12.056, 20.781], [-18.916, -8.258, 20.781], [-13.736, -3.321, 20.781], [-16.613, -3.701, 20.781], [-9.131, -4.84, 20.781], [-12.009, -5.22, 20.781], [-11.434, -9.398, 20.781], [-14.887, -5.6, 20.781], [-14.311, -9.777, 20.781], [-17.764, -5.98, 20.781], [-17.189, -10.157, 20.781], [-20.066, -10.537, 20.781], [-10.57, -5.03, 22.886], [-13.448, -5.41, 22.886], [-12.872, -9.587, 22.886], [-16.326, -5.79, 22.886], [-15.75, -9.967, 22.886], [-19.203, -6.169, 22.886], [-18.628, -10.347, 22.886], [-21.505, -10.727, 22.886], [-18.052, -3.891, 22.886], [-11.721, -7.309, 22.886], [-20.354, -8.448, 22.886], [-14.599, -7.688, 22.886], [-14.023, -11.866, 22.886], [-17.477, -8.068, 22.886], [-16.901, -12.246, 22.886], [-15.174, -3.511, 22.886]]}, "run_times": ["search of a film's placings with PET-MAD (148 atoms): 95 s on 16 vCPUs (AMD EPYC).", "r²SCAN+rVV10 relaxation of a slab, 5 runs (64 to 148 atoms): 46 to 455 s each on 16 vCPUs (AMD EPYC, Intel Xeon).", "r²SCAN+rVV10 levels of a slab (148 atoms): 99 s on 16 vCPUs (AMD EPYC)."]}